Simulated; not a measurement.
{"formula": "KAgZrSeS2", "space_group": "P2_1/m", "property": "phonon spectrum", "method": {"name": "harmonic phonons by finite displacements in r²SCAN", "program": "The DFT code for the forces and phonopy 4.13 for the interpolation, with our own scripts for the force constants and sums", "known_error": "In our tests of r²SCAN on insulators without moments, the highest optical frequency at Γ, without any longitudinal shift, was typically 1.3% from the measured one (91 crystals) and the entropy at 298 K 1.2% (62), with nine in ten within about 6 and 4%, but one soft polar mode was 30% too low."}, "notes": ["The force constants are from frozen waves at 8 distinct wavevectors, on a superlattice that is at least 7 Å across.", "The LO–TO splitting is from Born charges and ε∞ found by perturbation theory with r²SCAN.", "The optical frequencies at Γ are without the shift of the longitudinal modes.", "On a superlattice under 10 Å across the displacements may be off by 5% or more, since it has few of the long waves on which they rest.", "The sums over the modes are given whether or not the crystal survives to each temperature, and leave out anharmonicity and thermal expansion.", "An instability between the calculated wavevectors could be missed, as could a weak one to a uniform strain.", "The Debye temperature is that of a Debye spectrum with the same mean frequency, and can lie far from the usual one, which rests on the sound waves.", "The dispersion's lines are in the reciprocal axes of the conventional cell, and run from Γ up to the wave that doubles the primitive cell. A point with * is interpolated, which is least sure for the lowest branches, and can make a real mode imaginary. At ζ = 0 the longitudinal modes have their shift for that direction. On a superlattice under 10 Å across, a low mode with * can be off by half or more, as one was in our test of HfVGe.", "Wavevectors q are in the reciprocal axes of the conventional cell.", "The remaining notes are on the crystal's structure and ground state.", "r²SCAN puts Cu's and Ag's filled d levels too high, so such a compound's gap is typically 0.6 to 1.1 eV too narrow, and can close."], "values": {"has_imaginary_modes": false, "highest_frequency_cm-1": 328, "optical_frequencies_at_gamma_cm-1": [48, 54, 63, 70, 70, 79, 84, 94, 97, 98, 100, 104, 115, 125, 130, 142, 148, 148, 157, 166, 180, 190, 209, 219, 232, 240, 244, 252, 255, 283, 295, 307, 309], "highest_longitudinal_frequency_at_gamma_cm-1": 328, "frequencies_at_zone_boundary_cm-1": {"q = (1/2, 0, 1/2)": [18, 31, 42, 53, 65, 68, 69, 69, 77, 88, 89, 90, 95, 104, 114, 123, 125, 136, 141, 145, 148, 156, 163, 177, 190, 207, 221, 233, 240, 244, 255, 259, 285, 306, 307, 319], "q = (0, 0, 1/2)": [29, 30, 38, 46, 60, 62, 73, 74, 74, 84, 86, 88, 92, 98, 115, 118, 125, 130, 139, 146, 160, 161, 164, 179, 197, 220, 222, 237, 240, 244, 252, 272, 283, 295, 310, 325], "q = (1/2, 0, 0)": [31, 40, 41, 51, 57, 66, 76, 76, 77, 84, 89, 90, 92, 94, 114, 119, 125, 128, 139, 146, 155, 159, 164, 176, 199, 214, 221, 240, 240, 241, 256, 261, 285, 302, 314, 323], "q = (1/2, 1/2, 1/2)": [46, 46, 59, 59, 68, 68, 86, 86, 98, 98, 111, 111, 114, 114, 134, 134, 148, 148, 162, 162, 172, 172, 190, 190, 217, 217, 219, 219, 249, 249, 264, 264, 286, 286, 300, 300], "q = (0, 1/2, 1/2)": [47, 47, 59, 59, 68, 68, 86, 86, 95, 95, 111, 111, 116, 116, 127, 127, 149, 149, 162, 162, 175, 175, 192, 192, 212, 212, 221, 221, 249, 249, 263, 263, 288, 288, 300, 300], "q = (1/2, 1/2, 0)": [49, 49, 58, 58, 67, 67, 87, 87, 96, 96, 112, 112, 118, 118, 129, 129, 149, 149, 161, 161, 172, 172, 191, 191, 213, 213, 222, 222, 248, 248, 264, 264, 286, 286, 299, 299], "q = (0, 1/2, 0)": [49, 49, 58, 58, 67, 67, 86, 86, 98, 98, 112, 112, 116, 116, 125, 125, 150, 150, 162, 162, 176, 176, 192, 192, 216, 216, 219, 219, 248, 248, 263, 263, 288, 288, 301, 301]}, "dispersion_cm-1": {"(ζ, 0, 0)": {"ζ = 0": [0, 0, 0, 48, 54, 63, 70, 70, 80, 85, 93, 97, 100, 101, 104, 115, 125, 137, 148, 148, 153, 157, 166, 180, 204, 209, 219, 240, 243, 244, 252, 263, 283, 301, 309, 322], "ζ = 1/4*": [21, 25, 32, 45, 58, 62, 72, 73, 79, 86, 90, 92, 96, 99, 112, 115, 125, 133, 144, 147, 155, 158, 165, 178, 201, 212, 220, 240, 240, 243, 254, 262, 284, 301, 312, 323], "ζ = 1/2": [31, 40, 41, 51, 57, 66, 76, 76, 77, 84, 89, 90, 92, 94, 114, 119, 125, 128, 139, 146, 155, 159, 164, 176, 199, 214, 221, 240, 240, 241, 256, 261, 285, 302, 314, 323]}, "(0, ζ, 0)": {"ζ = 0": [0, 0, 0, 48, 54, 63, 70, 70, 79, 85, 95, 97, 98, 100, 104, 115, 129, 130, 142, 148, 148, 166, 180, 190, 209, 218, 232, 240, 244, 252, 255, 283, 291, 295, 307, 309], "ζ = 1/4*": [36, 49, 52, 56, 64, 67, 72, 81, 95, 101, 107, 111, 112, 112, 124, 129, 138, 145, 145, 155, 158, 160, 188, 197, 213, 214, 223, 230, 238, 252, 271, 278, 280, 292, 292, 309], "ζ = 1/2": [49, 49, 58, 58, 67, 67, 86, 86, 98, 98, 112, 112, 116, 116, 125, 125, 150, 150, 162, 162, 176, 176, 192, 192, 216, 216, 219, 219, 248, 248, 263, 263, 288, 288, 301, 301]}, "(0, 0, ζ)": {"ζ = 0": [0, 0, 0, 48, 54, 63, 70, 70, 81, 85, 93, 97, 100, 102, 104, 115, 125, 130, 148, 148, 156, 157, 166, 180, 206, 209, 219, 238, 240, 244, 252, 272, 283, 295, 309, 327], "ζ = 1/4*": [16, 22, 36, 40, 56, 60, 69, 73, 81, 84, 88, 93, 97, 98, 113, 116, 125, 129, 144, 147, 158, 159, 165, 180, 199, 218, 219, 237, 240, 244, 252, 272, 283, 295, 309, 326], "ζ = 1/2": [29, 30, 38, 46, 60, 62, 73, 74, 74, 84, 86, 88, 92, 98, 115, 118, 125, 130, 139, 146, 160, 161, 164, 179, 197, 220, 222, 237, 240, 244, 252, 272, 283, 295, 310, 325]}}, "density_of_states": {"bin_width_cm-1": 20, "percent_of_modes": [0, 3, 8, 8, 10, 11, 7, 8, 6, 6, 5, 6, 6, 5, 8, 3, 0]}, "mean_frequency_cm-1": 158, "mean_frequency_by_element_cm-1": {"K": 101, "Ag": 94, "Zr": 150, "Se": 135, "S": 235}, "debye_temperature_of_the_mean_frequency_K": 304, "widest_gap_cm-1": 0, "zero_point_energy_meV_per_atom": 29.5, "vibrational_free_energy_meV_per_atom": {"50 K": 29, "100 K": 24, "200 K": 2, "298 K": -30, "600 K": -173, "1000 K": -422}, "vibrational_entropy_J_per_K_mol_atoms": {"50 K": 5.0, "100 K": 13.6, "200 K": 27.2, "298 K": 36.3, "600 K": 53.2, "1000 K": 65.8}, "isochoric_heat_capacity_J_per_K_mol_atoms": {"50 K": 8.6, "100 K": 16.4, "200 K": 22.0, "298 K": 23.5, "600 K": 24.6, "1000 K": 24.8}, "isochoric_specific_heat_at_298_K_J_per_g_K": 0.37, "mean_on_site_force_constant_N_per_m": {"K": 26, "Ag": 74, "Zr": 150, "Se": 97, "S": 112}, "rms_displacement_along_one_axis_at_298_K_Å": {"K": 0.16, "Ag": 0.137, "Zr": 0.099, "Se": 0.115, "S": 0.1}, "rms_displacement_along_one_axis_at_0_K_Å": {"K": 0.069, "Ag": 0.048, "Zr": 0.041, "Se": 0.045, "S": 0.051}, "rms_displacement_by_axis_at_298_K_Å": {"K": {"a": 0.155, "b": 0.132, "c": 0.168}, "Ag": {"a": 0.166, "b": 0.121, "c": 0.133}, "Zr": {"a": 0.111, "b": 0.086, "c": 0.105}, "Se": {"a": 0.128, "b": 0.112, "c": 0.107}, "S": {"a": 0.104, "b": 0.089, "c": 0.106}}}, "structure": {"cell": {"a": 8.313, "b": 3.88, "c": 9.579, "beta": 108.85}, "sites": [["K", "2e", 0.2264, 0.25, 0.2522], ["Ag", "2e", 0.0742, 0.25, 0.6056], ["Zr", "2e", 0.6814, 0.25, 0.1544], ["Se", "2e", 0.7272, 0.25, 0.4424], ["S", "2e", 0.1224, 0.25, 0.8756], ["S", "2e", 0.5398, 0.25, 0.8666]], "relaxed_in": "r²SCAN", "starting_structure": "a calculated one from the Open Quantum Materials Database"}, "ground_state": {"method": "r²SCAN", "program": "dft", "energy_above_hull_meV_per_atom": 0, "magnetic_order": "none"}, "notes_on_the_results": {"notes": ["The zone's boundary is listed only where a wave doubles the cell. The softest mode there has 32% of its kinetic energy on Ag, 26% on Se, 25% on Zr and 14% on S.", "The spectrum has no gap wider than 6 cm⁻¹."]}, "run_times": {"this_property": ["r²SCAN single point, 97 runs: from 11 s (12 atoms, 192 k-points) to 97 s (24 atoms, 96 k-points) on 16 vCPUs, summing to 66 min.", "r²SCAN DFPT permittivity and Born charges with their ground state (12 atoms, 140 k-points, further k-points of its own for the field's response): 76 s on 16 vCPUs (Intel Xeon).", "phonopy, phonon spectrum and thermal properties from given force constants (12 atoms): 3 s on 4 vCPUs (AMD EPYC).", "phonopy, phonon density of states from given force constants (12 atoms): 2 s on 4 vCPUs (AMD EPYC).", "phonopy, phonon dispersion from given force constants (12 atoms): 1 s on 4 vCPUs (AMD EPYC).", "Together these used 18 vCPU-hours."]}}